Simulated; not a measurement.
{"formula": "C7H14MnO12", "space_group": "P-1", "property": "effective masses", "method": {"name": "r²SCAN+U+rVV10 without spin–orbit coupling or phonons, as the bare bands' conductivity masses, averaged over each edge's carriers at 300 K", "program": "The DFT code and BoltzTraP2 26.3.1"}, "notes": ["A carrier's mass is the harmonic mean over directions.", "The distance to the next band is the least at one k-point, among the states within 0.1 eV of the edge.", "The moments are held in their order, which a real crystal may have lost at 300 K. Another order, even of nearly the same energy, can halve or double a heavy mass.", "Values are capped at 50 mₑ. A heavier mass is only rough, and the interpolation's noise can make it far too light.", "These masses can depend strongly on the U, and with the same U two codes differed by a quarter in one of our tests. Real carriers in such a crystal may hop as small polarons, which are left out.", "Coordinates of k are in the reciprocal axes of the conventional cell.", "The remaining notes are on the crystal's structure and ground state.", "In our tests on oxides of divalent Mn or Ni, the gap in r²SCAN with a U was mostly too narrow, by up to 1.8 eV.", "r²SCAN+U+rVV10 can choose the wrong magnetic order, or give one to a crystal that really has none."], "caution": "Some of these results are doubtful; see the notes after them.", "values": {"electron_mass_mₑ": 18, "electron_masses_by_direction_mₑ": {"at 5° from a": 7.8, "at 9° from the normal to the ab plane": 40, "at 22° from [1−10]": "over 50"}, "electron_density_of_states_mass_mₑ": 10, "effective_density_of_conduction_states_at_300_K_per_cm3": 8e+20, "conduction_bottom_at": "zone-boundary point k = (0, 0, 0.5)", "distance_to_the_next_conduction_band_of_its_spin_eV": 0.14, "hole_mass_mₑ": "over 50", "hole_masses_by_direction_mₑ": {"at 5° from [1−11]": "over 50", "at 10° from b": "over 50", "at 23° from [10−1]": "over 50"}, "hole_density_of_states_mass_mₑ": 26, "effective_density_of_valence_states_at_300_K_per_cm3": 3.4e+21, "valence_top_at": "near k = (0.14, −0.14, 0.12)", "distance_to_the_next_valence_band_of_its_spin_eV": 0.0}, "structure": {"cell": {"a": 7.249, "b": 9.976, "c": 10.147, "alpha": 61.63, "beta": 76.85, "gamma": 69.09}, "sites": [["Mn", "2i", 0.1811, 0.2403, 0.132], ["H", "2i", -0.0082, 0.8358, 0.2084], ["H", "2i", 0.0234, 0.9619, 0.6694], ["H", "2i", 0.0694, 0.8337, 0.6113], ["H", "2i", 0.1389, 0.8601, 0.9667], ["H", "2i", 0.2657, 0.9935, 0.0465], ["H", "2i", 0.2821, 0.5494, 0.6273], ["H", "2i", 0.2668, 0.7057, 0.7947], ["H", "2i", 0.3606, 0.8388, 0.9483], ["H", "2i", 0.3582, 0.1681, 0.3947], ["H", "2i", 0.4021, 0.9235, 0.18], ["H", "2i", 0.4091, 0.4375, 0.9133], ["H", "2i", 0.4058, 0.3077, 0.8679], ["H", "2i", 0.4728, 0.0369, 0.3389], ["H", "2i", 0.4854, 0.6893, 0.7932], ["C", "2i", 0.06, 0.58, 0.1485], ["C", "2i", 0.078, 0.7248, 0.2901], ["C", "2i", 0.1279, 0.7187, 0.4222], ["C", "2i", 0.126, 0.5897, 0.2731], ["C", "2i", 0.2368, 0.5644, 0.5254], ["C", "2i", 0.2778, 0.4358, 0.4987], ["C", "2i", 0.3808, 0.267, 0.6039], ["O", "2i", 0.0037, 0.7102, 0.0362], ["O", "2i", 0.0542, 0.8462, 0.705], ["O", "2i", 0.0759, 0.839, 0.4471], ["O", "2i", 0.0579, 0.4465, 0.1704], ["O", "2i", 0.2336, 0.9213, 0.9313], ["O", "2i", 0.2233, 0.4465, 0.3749], ["O", "2i", 0.299, 0.0178, 0.1202], ["O", "2i", 0.388, 0.1486, 0.3048], ["O", "2i", 0.3933, 0.6262, 0.8304], ["O", "2i", 0.4064, 0.3255, 0.9547], ["O", "2i", 0.4006, 0.16, 0.566], ["O", "2i", 0.4361, 0.2507, 0.7205]], "relaxed_in": "r²SCAN+U+rVV10 (U = 1.7 eV on Mn)", "starting_structure": "a measured one from the Crystallography Open Database"}, "ground_state": {"method": "r²SCAN+U+rVV10", "program": "dft", "energy_above_hull_meV_per_atom": 110, "magnetic_order": "antiferromagnetic"}, "notes_on_the_results": {"notes": ["Electrons, whose edge lies at the zone-boundary point k = (0, 0, 0.5): 7.77 mₑ at 5° from a, 40.2 at 9° from the normal to the ab plane and 99 at 22° from [1−10], with a harmonic mean of 18.3. Their density-of-states mass, with all bands and valleys, is 10.0 mₑ. At the edge's own wavevector, the next band of its spin lies 0.27 eV higher. Among the states within 0.1 eV of the edge, that vertical distance falls to about 0.14 eV.", "The valence band comes within 0.02 eV of its top at the zone-boundary point k = (0, 0, 0.5) too.", "Holes, whose edge lies at a point near k = (0.14, −0.14, 0.12): 130 mₑ at 5° from [1−11], 280 at 10° from b and 810 at 23° from [10−1], with a harmonic mean of 240. Their band comes within 0.02 eV of that edge at the zone-boundary point k = (0, 0, 0.5), where the gap counts as direct. Their density-of-states mass, with all bands and valleys, is 26.3 mₑ. At the edge's own wavevector, the next band of its spin lies 0.05 eV lower. Among the states within 0.1 eV of the edge, that vertical distance falls to zero.", "The remaining notes are on the crystal's structure and ground state.", "Its volume ends 5% smaller than in the measured structure from which it began. The calculation leaves out thermal and zero-point expansion."], "on_the_method": {"known_error": "We have no test on magnets or on crystals of molecules or on bands as narrow as its electrons' and holes', whose masses depend strongly on the functional and the U, and whose real carriers often hop as small polarons."}}, "run_times": {"this_property": ["r²SCAN+U+rVV10 single point with band energies, 5 runs (68 atoms, 80 k-points, spin-polarised): from 3.4 min (bands at 1 k-point) to 9.2 min (bands at 320 k-points) on 16 vCPUs (Intel Xeon), summing to 29 min.", "BoltzTraP2, band interpolation and Boltzmann transport (68 atoms, 10 bands, 99 irreducible k-points): 2 s on 4 vCPUs (AMD EPYC).", "Together these used 7.7 vCPU-hours."]}}